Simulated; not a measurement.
{"formula": "Sc3MoMn8", "space_group": "P1", "property": "electric field gradients and quadrupole couplings", "method": {"name": "r²SCAN", "program": "dft", "known_error": "In our tests on 74 crystals, none a known magnet or with a U, 83 quadrupole couplings lay typically 10% from the measured ones, but small ones can be far off, and in four salts with nearly degenerate d orbitals Fe's Mössbauer splittings were mostly 1.6 to 3 times too large."}, "notes": ["The gradients are for atoms at rest. Vzz is the tensor's principal value of largest size. A coupling is the size of eQVzz/h, for the isotope's tabulated quadrupole moment Q (Stone, IAEA, INDC(NDS)-0833, 2021). A site's number counts its element's sites in the structure's order.", "The gradients are those of the magnetic state, whose order, uneven filling of the orbitals or slight distortion can give a site a gradient or an asymmetry that the structure's symmetry forbids. Where it makes a site's atoms differ, the largest is given. An NQR line leaves out the hyperfine field of that order, which would split it.", "The remaining notes are on the crystal's structure and ground state.", "r²SCAN can give a metal moments that are too large, or that the real one lacks, and can choose the wrong order.", "r²SCAN's large moments on Mn made several metals' volumes over 5% too large in our tests."], "caution": "Some of these results are doubtful; see the notes after them.", "structure": {"cell": {"a": 5.13, "b": 5.136, "c": 8.881, "alpha": 73.27, "beta": 89.33, "gamma": 60.26}, "sites": [["Sc", "1a", 0, 0, 0], ["Sc", "1a", 0.1257, 0.7515, 0.3792], ["Sc", "1a", 0.4945, 0.0215, 0.5168], ["Mo", "1a", 0.6118, 0.7988, 0.8794], ["Mn", "1a", 0.0526, 0.3882, 0.7101], ["Mn", "1a", 0.0549, 0.3723, 0.187], ["Mn", "1a", 0.0639, 0.8911, 0.6958], ["Mn", "1a", 0.3108, 0.39, 0.9438], ["Mn", "1a", 0.5603, 0.8865, 0.1915], ["Mn", "1a", 0.561, 0.404, 0.7016], ["Mn", "1a", 0.5679, 0.3933, 0.1788], ["Mn", "1a", 0.8072, 0.3895, 0.4449]], "relaxed_in": "r²SCAN", "starting_structure": "a calculated one from the Alexandria database"}, "values": {"sites": {"Sc1": {"Vzz_1e21_V_per_m2": -0.71, "asymmetry": 0.73, "Vzz_axis": "at 65° to its shortest bond (to Mn)", "isotope": "45Sc", "quadrupole_coupling_size_MHz": 3.78, "highest_NQR_line_MHz": 0.765}, "Sc2": {"Vzz_1e21_V_per_m2": 0.92, "asymmetry": 0.26, "Vzz_axis": "towards a neighbouring Mn", "isotope": "45Sc", "quadrupole_coupling_size_MHz": 4.89, "highest_NQR_line_MHz": 1.04}, "Sc3": {"Vzz_1e21_V_per_m2": 0.96, "asymmetry": 0.39, "Vzz_axis": "towards a neighbouring Mn", "isotope": "45Sc", "quadrupole_coupling_size_MHz": 5.09, "highest_NQR_line_MHz": 1.07}, "Mo": {"Vzz_1e21_V_per_m2": 2.22, "asymmetry": 0.91, "isotope": "95Mo", "quadrupole_coupling_size_MHz": 1.18, "highest_NQR_line_MHz": 0.317}, "Mn1": {"Vzz_1e21_V_per_m2": 1.63, "asymmetry": 0.46, "isotope": "55Mn", "quadrupole_coupling_size_MHz": 13.0, "highest_NQR_line_MHz": 3.75}, "Mn2": {"Vzz_1e21_V_per_m2": -1.68, "asymmetry": 0.51, "isotope": "55Mn", "quadrupole_coupling_size_MHz": 13.4, "highest_NQR_line_MHz": 3.84}, "Mn3": {"Vzz_1e21_V_per_m2": -1.57, "asymmetry": 0.45, "isotope": "55Mn", "quadrupole_coupling_size_MHz": 12.5, "highest_NQR_line_MHz": 3.63}, "Mn4": {"Vzz_1e21_V_per_m2": 1.32, "asymmetry": 0.58, "isotope": "55Mn", "quadrupole_coupling_size_MHz": 10.5, "highest_NQR_line_MHz": 2.99}, "Mn5": {"Vzz_1e21_V_per_m2": 1.95, "asymmetry": 0.87, "isotope": "55Mn", "quadrupole_coupling_size_MHz": 15.5, "highest_NQR_line_MHz": 4.19}, "Mn6": {"Vzz_1e21_V_per_m2": 1.39, "asymmetry": 0.34, "isotope": "55Mn", "quadrupole_coupling_size_MHz": 11.1, "highest_NQR_line_MHz": 3.25}, "Mn7": {"Vzz_1e21_V_per_m2": 1.5, "asymmetry": 0.75, "isotope": "55Mn", "quadrupole_coupling_size_MHz": 12.0, "highest_NQR_line_MHz": 3.3}, "Mn8": {"Vzz_1e21_V_per_m2": -2.7, "asymmetry": 0.1, "isotope": "55Mn", "quadrupole_coupling_size_MHz": 21.6, "highest_NQR_line_MHz": 6.46}}}, "ground_state": {"method": "r²SCAN", "program": "dft", "energy_above_hull_meV_per_atom": 62, "magnetic_order": "antiferromagnetic"}, "notes_on_the_results": {"notes": ["At Mo, Mn1, Mn2, Mn3, Mn4, Mn5, Mn6, Mn7 and Mn8, a coarser mesh of k-points may change the gradient by up to a quarter, or by 0.04 × 10²¹ V/m² where it is small.", "Where the asymmetry is near 1, Vzz's sign and axis say little.", "The remaining notes are on the crystal's structure and ground state.", "The crystal's relaxation began in space group R3m with 12 atoms in the primitive cell, and didn't keep that symmetry."]}, "run_times": {"this_property": ["r²SCAN single point with electric field gradients (24 atoms, 490 k-points, spin-polarised): 5.2 min on 32 vCPUs (AMD EPYC).", "r²SCAN single point with electric field gradients (24 atoms, 240 k-points, spin-polarised): 7.3 min on 16 vCPUs (AMD EPYC).", "Together these used 4.7 vCPU-hours."]}}